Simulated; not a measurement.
{"formula": "Ag2Au2Zn7", "space_group": "C2/m", "property": "electric field gradients and quadrupole couplings", "method": {"name": "r²SCAN", "program": "dft", "known_error": "These runs use's own PAW data, which differ from the ground state's."}, "notes": ["The gradients are for atoms at rest. Vzz is the tensor's principal value of largest size. A coupling is the size of eQVzz/h, for the isotope's tabulated quadrupole moment Q (Stone, IAEA, INDC(NDS)-0833, 2021). A site's number counts its element's sites in the structure's order.", "Spin–orbit coupling is left out, which can move the gradients at and beside Au. In our tests it moved some heavy elements' by next to nothing, and Bi's in Bi₂Se₃ by over half.", "At Ag, Zn1, Zn2, Zn3 and Zn4, a coarser mesh of k-points may change the gradient by up to a quarter, or by 0.04 × 10²¹ V/m² where it is small."], "caution": "Some of these results are doubtful; see the notes after them.", "structure": {"cell": {"a": 14.603, "b": 3.677, "c": 6.411, "beta": 104.42}, "sites": [["Ag", "4i", 0.4506, 0, 0.2694], ["Au", "4i", 0.3564, 0, 0.8069], ["Zn", "2a", 0, 0, 0], ["Zn", "4i", 0.089, 0, 0.4502], ["Zn", "4i", 0.183, 0, 0.9091], ["Zn", "4i", 0.2758, 0, 0.3681]], "relaxed_in": "r²SCAN", "starting_structure": "a calculated one from the Alexandria database"}, "values": {"sites": {"Ag": {"Vzz_1e21_V_per_m2": 1.86, "asymmetry": 0.41}, "Au": {"Vzz_1e21_V_per_m2": 8.33, "asymmetry": 0.13, "Vzz_axis": "along b", "isotope": "197Au", "quadrupole_coupling_size_MHz": 110, "highest_NQR_line_MHz": 55.3}, "Zn1": {"Vzz_1e21_V_per_m2": 0.83, "asymmetry": 0.26, "isotope": "67Zn", "quadrupole_coupling_size_MHz": 2.45, "highest_NQR_line_MHz": 0.726}, "Zn2": {"Vzz_1e21_V_per_m2": -1.64, "asymmetry": 0.85, "isotope": "67Zn", "quadrupole_coupling_size_MHz": 4.84, "highest_NQR_line_MHz": 1.31}, "Zn3": {"Vzz_1e21_V_per_m2": -1.21, "asymmetry": 0.23, "isotope": "67Zn", "quadrupole_coupling_size_MHz": 3.57, "highest_NQR_line_MHz": 1.06}, "Zn4": {"Vzz_1e21_V_per_m2": -1.68, "asymmetry": 0.07, "isotope": "67Zn", "quadrupole_coupling_size_MHz": 4.97, "highest_NQR_line_MHz": 1.49}}}, "ground_state": {"method": "r²SCAN", "program": "dft", "energy_above_hull_meV_per_atom": 32, "magnetic_order": "none"}, "notes_on_the_results": {"notes": ["At Au, a coarser mesh of k-points changes the gradient by 6%.", "By Löwdin's projections in the DFT code, Au's d orbitals hold 9.77 electrons, and dxy + dx²−y² − (dxz + dyz)/2 − dz² is 0.00, with z along the axis of Vzz. These counts move charge from anions to cations, so they compare only between sites with like neighbours, and to about 0.03 electron. A positive imbalance makes Vzz more positive, but uneven p orbitals, which aren't counted, often outweigh it.", "The gradient at Au is less sure than the known error says. Those of linear gold(I) were 11 to 38% too small, and those of square-planar gold(III) up to 1.9 mm/s off, most of all where the measured one is near zero.", "Where the asymmetry is near 1, Vzz's sign and axis say little."]}, "run_times": {"this_property": ["r²SCAN single point with electric field gradients (11 atoms, 1,250 k-points): 61 s on 16 vCPUs (Intel Xeon).", "r²SCAN single point with electric field gradients on a coarser k-mesh as a check (11 atoms, 600 k-points): 79 s on 4 vCPUs (Intel Xeon).", "r²SCAN single point (11 atoms, 600 k-points): 23 s on 16 vCPUs (AMD EPYC).", "Together these used 28 vCPU-minutes."]}}